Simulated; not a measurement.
{"material": "Sc on diamond(001)", "family": "contacts to diamond", "design": {"semiconductor": "diamond", "face": "(001)", "contact": "Sc", "termination": null}, "name": "Sc on diamond(001)", "semiconductor": "diamond", "semiconductor_face": "(001)", "contact": "Sc", "contact_structure": "hcp", "contact_space_group": "P6_3/mmc", "spin": "none, so any magnetic order is left out", "terminating_element": null, "segregated_element": null, "method": "Periodic cells of alternating semiconductor and contact, each with two interfaces and its own orientation of the contact, which takes the strain. The learned potential PET-MAD chose each cell's endings and arrangement. Our DFT code then relaxed all but the semiconductor's middle in r²SCAN (PAW, 480 eV). A barrier joins r²SCAN's Fermi level to the bulk's HSE06 band edges through the electrostatic potential in that middle, with spin–orbit coupling in the valence edge. It and the interface energy are means of the cell's two interfaces. The interface energy is against the bulk semiconductor and the strained contact, whose strain energy is the learned potential's, at the chemical potentials given, which are in the middle of any range that is left free, and against the pure element for any added atoms. That with no reservoir has each cell at the potentials that favour it least, of those that the two crystals allow. A relaxation has settled once its forces are under 0.12 eV/Å and the next step promises under 0.03 eV, or once they are under 0.35 eV/Å and two steps have gained under 0.03 eV.", "check_against_measurements": {"summary": "This method failed its comparison with measurements on such contacts. Against published hole barriers of 38 contacts on bare or terminated diamond, it was 0.62 eV off (root mean square), and 0.31 eV too high on average. The difference between two contacts or terminations was 0.66 eV off, which ties with the 0.67 eV of predicting none. Compounds and interface energies are unchecked. That comparison came before terminated faces were made to keep their order, and a rerun of most of those cases was no better. The calculated gap is 5.30 eV, against a measured 5.47 (as quoted by Baumann and Nemanich, Journal of Applied Physics 83, 2072, 1998). So these values are this method's, and aren't known to be a real contact's.", "properties": {}}, "notes": ["every interface is clean and at 0 K; the search lets the outer 3 to 4 Å of each crystal mix, which for a reactive metal can take up most or all of the contact, as that may be only 11 Å thick", "the search is short and can miss the lowest arrangement, and the barriers have no image lowering or band bending", "the k-mesh is shifted to leave out the zone's centre, so states at a band's very edge aren't sampled; a negative barrier means that the Fermi level lies in the band, and its size is rough", "VASP supplied the band edges' small steps from the k-mesh to the true extrema, and the spin–orbit shift"], "caution": "Some of these results are doubtful; see the notes after them.", "electron_barrier_eV": 3.56, "hole_barrier_eV": 1.74, "hse06_band_gap_eV": 5.3, "interface_energy_J_per_m2": 0.99, "interface_energy_with_no_reservoir_J_per_m2": 0.99, "values_are": "means over the cells", "cells_without_a_result": 0, "barrier_standard_error_eV": 0.14, "barrier_standard_error_is": "from the 0.14 eV by which such a contact's cells usually scatter", "chemical_potentials_against_the_elements_eV": {"C": 0.0, "Sc": 0.0}, "cells": [{"contact_face": "(10-10)", "contact_strains_percent": [0.9, -2.9], "area_angstrom2": 50.7, "formula": "C154Sc30", "electron_barrier_eV": 3.56, "hole_barrier_eV": 1.74, "interface_energy_J_per_m2": 0.99, "k_mesh": [6, 4, 1], "largest_force_eV_per_angstrom": 0.267, "relaxation_settled": true, "thickest_mixed_layer_angstrom": 1.9, "contact_atoms": 30, "contact_atoms_over_3.6_angstrom_from_the_semiconductors": 12, "structure_from_the_learned_potential": {"lattice_angstrom": [[5.035, 0.0, 0.0], [0.0, 10.071, 0.0], [-0.609, 2.042, 30.677]], "species": ["Sc", "Sc", "Sc", "C", "Sc", "Sc", "Sc", "Sc", "Sc", "Sc", "C", "C", "C", "C", "C", "C", "C", "C", "C", "C", "C", "C", "C", "C", "C", "C", "C", "C", "C", "C", "C", "C", "C", "C", "C", "C", "C", "C", "C", "C", "C", "C", "C", "C", "C", "C", "C", "C", "C", "C", "C", "C", "C", "C", "C", "C", "C", "C", "C", "C", "C", "C", "C", "C", "C", "C", "C", "C", "C", "C", "C", "C", "C", "C", "C", "C", "C", "C", "C", "C", "C", "C", "C", "C", "C", "C", "C", "C", "C", "C", "C", "C", "C", "C", "C", "C", "C", "C", "C", "C", "C", "C", "C", "C", "C", "C", "C", "C", "C", "C", "C", "C", "C", "C", "C", "C", "C", "C", "C", "C", "C", "C", "C", "C", "C", "C", "C", "C", "C", "C", "C", "C", "C", "C", "C", "C", "C", "C", "C", "C", "C", "C", "C", "C", "C", "C", "C", "C", "C", "C", "C", "C", "C", "C", "C", "C", "C", "C", "C", "C", "C", "C", "Sc", "Sc", "Sc", "Sc", "Sc", "Sc", "C", "Sc", "Sc", "Sc", "Sc", "Sc", "Sc", "Sc", "Sc", "Sc", "Sc", "Sc", "Sc", "Sc", "Sc", "Sc"], "cartesian_positions_angstrom": [[1.081, 7.917, -11.282], [1.069, 4.634, -11.254], [1.099, 1.222, -11.019], [4.908, 6.302, -10.228], [3.786, 7.979, -9.325], [3.792, 4.643, -9.316], [3.743, 1.267, -8.934], [1.21, 6.299, -8.422], [1.268, 9.244, -8.235], [1.265, 3.349, -8.229], [2.895, 5.015, -7.128], [2.898, 7.576, -7.132], [4.652, 5.01, -7.121], [4.65, 7.578, -7.125], [2.972, 0.01, -7.061], [4.579, 0.007, -7.059], [2.97, 2.501, -7.06], [4.576, 2.508, -7.058], [2.607, 6.298, -6.296], [4.941, 6.295, -6.288], [2.621, 3.78, -6.246], [4.932, 3.779, -6.239], [4.934, 8.806, -6.241], [2.612, 8.808, -6.243], [4.929, 1.257, -6.228], [2.617, 1.255, -6.226], [1.255, 6.284, -5.438], [1.254, 1.263, -5.43], [1.261, 3.771, -5.42], [1.257, 8.815, -5.41], [3.772, 6.298, -5.286], [3.773, 3.785, -5.249], [3.773, 8.81, -5.253], [3.775, 1.258, -5.238], [1.259, 5.03, -4.499], [1.261, 0.007, -4.497], [1.258, 2.521, -4.498], [1.259, 7.542, -4.506], [3.776, 5.042, -4.414], [3.777, 7.553, -4.415], [3.776, 2.518, -4.401], [3.777, 10.07, -4.4], [2.518, 7.553, -3.561], [2.518, 0.0, -3.561], [2.518, 2.518, -3.561], [2.518, 5.036, -3.561], [0.0, 7.553, -3.561], [0.0, 0.0, -3.561], [0.0, 2.518, -3.561], [5.036, 5.036, -3.561], [2.518, 8.812, -2.67], [2.518, 1.259, -2.67], [2.518, 3.777, -2.67], [2.518, 6.294, -2.67], [0.0, 8.812, -2.67], [0.0, 1.259, -2.67], [5.036, 3.777, -2.67], [5.036, 6.294, -2.67], [3.777, 6.294, -1.78], [3.777, 8.812, -1.78], [3.777, 1.259, -1.78], [3.777, 3.777, -1.78], [1.259, 6.294, -1.78], [1.259, 8.812, -1.78], [1.259, 1.259, -1.78], [1.259, 3.777, -1.78], [3.777, 7.553, -0.89], [3.777, 10.071, -0.89], [3.777, 2.518, -0.89], [3.777, 5.036, -0.89], [1.259, 7.553, -0.89], [1.259, 10.071, -0.89], [1.259, 2.518, -0.89], [1.259, 5.036, -0.89], [0.0, 5.036, 0.0], [0.0, 7.553, 0.0], [0.0, 0.0, 0.0], [0.0, 2.518, 0.0], [2.518, 5.036, 0.0], [2.518, 7.553, 0.0], [2.518, 0.0, 0.0], [2.518, 2.518, 0.0], [0.0, 6.294, 0.89], [0.0, 8.812, 0.89], [0.0, 1.259, 0.89], [5.036, 3.777, 0.89], [2.518, 6.294, 0.89], [2.518, 8.812, 0.89], [2.518, 1.259, 0.89], [2.518, 3.777, 0.89], [1.259, 3.777, 1.78], [1.259, 6.294, 1.78], [1.259, 8.812, 1.78], [1.259, 1.259, 1.78], [3.777, 3.777, 1.78], [3.777, 6.294, 1.78], [3.777, 8.812, 1.78], [3.777, 1.259, 1.78], [1.259, 5.036, 2.67], [1.259, 7.553, 2.67], [1.259, 0.0, 2.67], [1.259, 2.518, 2.67], [3.777, 5.036, 2.67], [3.777, 7.553, 2.67], [3.777, 0.0, 2.67], [3.777, 2.518, 2.67], [2.518, 2.518, 3.561], [2.518, 5.036, 3.561], [2.518, 7.553, 3.561], [2.518, 0.0, 3.561], [5.036, 2.518, 3.561], [5.036, 5.036, 3.561], [5.036, 7.553, 3.561], [0.0, 0.0, 3.561], [2.516, 6.286, 4.435], [0.003, 8.823, 4.439], [0.005, 6.284, 4.437], [2.518, 8.826, 4.441], [2.521, 3.778, 4.458], [-0.002, 1.253, 4.461], [2.527, 1.252, 4.464], [-0.004, 3.78, 4.461], [3.779, 8.808, 5.321], [3.776, 6.289, 5.31], [1.263, 6.29, 5.32], [1.259, 8.824, 5.322], [3.772, 3.784, 5.36], [3.784, 1.255, 5.37], [1.261, 3.771, 5.351], [1.26, 1.241, 5.351], [3.774, 7.548, 6.168], [1.262, 7.559, 6.162], [3.775, 2.52, 6.249], [3.778, 5.055, 6.252], [3.778, 10.048, 6.262], [1.258, 2.501, 6.235], [1.255, 5.042, 6.241], [1.259, 10.058, 6.273], [0.003, 7.565, 7.006], [2.515, 7.542, 7.018], [2.51, 2.518, 7.114], [5.041, 2.509, 7.115], [5.038, 5.072, 7.132], [2.523, 10.037, 7.159], [2.511, 5.062, 7.163], [5.029, 10.045, 7.196], [5.032, 6.389, 7.968], [2.517, 8.705, 8.001], [2.518, 6.37, 8.006], [0.001, 8.714, 8.023], [5.032, 3.793, 8.04], [2.512, 1.257, 8.074], [2.515, 3.756, 8.07], [-0.0, 1.289, 8.114], [3.806, 6.697, 8.813], [1.226, 6.696, 8.813], [3.763, 8.37, 8.844], [1.275, 8.371, 8.844], [3.808, 3.735, 8.883], [1.224, 3.742, 8.884], [3.747, 1.338, 8.933], [1.28, 1.323, 8.943], [2.574, 9.945, 10.198], [0.011, 5.067, 10.261], [2.511, 3.176, 10.43], [2.514, 6.704, 10.593], [5.031, 1.654, 10.688], [0.008, 8.347, 10.764], [4.128, 10.037, 11.889], [3.09, 4.92, 12.986], [3.019, 8.443, 13.085], [3.01, 1.516, 13.075], [0.433, 10.021, 13.696], [0.506, 3.31, 13.669], [0.517, 6.59, 13.619], [2.983, 10.014, 15.846], [3.004, 3.294, 15.723], [3.022, 6.611, 15.728], [0.468, 1.642, 16.623], [0.48, 4.931, 16.613], [0.497, 8.296, 16.507], [2.98, 1.682, 18.615], [2.984, 4.91, 18.606], [3.043, 8.303, 18.584]]}, "structure_relaxed_in_r2scan": {"lattice_angstrom": [[5.035, 0.0, 0.0], [0.0, 10.071, 0.0], [-0.67, 2.069, 30.727]], "species": ["Sc", "Sc", "Sc", "C", "Sc", "Sc", "Sc", "Sc", "Sc", "Sc", "C", "C", "C", "C", "C", "C", "C", "C", "C", "C", "C", "C", "C", "C", "C", "C", "C", "C", "C", "C", "C", "C", "C", "C", "C", "C", "C", "C", "C", "C", "C", "C", "C", "C", "C", "C", "C", "C", "C", "C", "C", "C", "C", "C", "C", "C", "C", "C", "C", "C", "C", "C", "C", "C", "C", "C", "C", "C", "C", "C", "C", "C", "C", "C", "C", "C", "C", "C", "C", "C", "C", "C", "C", "C", "C", "C", "C", "C", "C", "C", "C", "C", "C", "C", "C", "C", "C", "C", "C", "C", "C", "C", "C", "C", "C", "C", "C", "C", "C", "C", "C", "C", "C", "C", "C", "C", "C", "C", "C", "C", "C", "C", "C", "C", "C", "C", "C", "C", "C", "C", "C", "C", "C", "C", "C", "C", "C", "C", "C", "C", "C", "C", "C", "C", "C", "C", "C", "C", "C", "C", "C", "C", "C", "C", "C", "C", "C", "C", "C", "C", "C", "C", "Sc", "Sc", "Sc", "Sc", "Sc", "Sc", "C", "Sc", "Sc", "Sc", "Sc", "Sc", "Sc", "Sc", "Sc", "Sc", "Sc", "Sc", "Sc", "Sc", "Sc", "Sc"], "cartesian_positions_angstrom": [[1.122, 7.933, -11.298], [1.128, 4.647, -11.274], [1.15, 1.265, -11.05], [4.94, 6.298, -10.247], [3.807, 7.926, -9.336], [3.814, 4.66, -9.332], [3.779, 1.262, -8.912], [1.206, 6.295, -8.39], [1.264, 9.388, -8.324], [1.266, 3.206, -8.312], [2.92, 5.017, -7.119], [2.92, 7.574, -7.121], [4.635, 5.013, -7.114], [4.635, 7.579, -7.117], [2.975, 0.011, -7.068], [4.586, 0.01, -7.065], [2.976, 2.508, -7.066], [4.585, 2.51, -7.063], [2.616, 6.296, -6.276], [4.938, 6.297, -6.271], [2.618, 3.781, -6.243], [4.938, 3.781, -6.238], [4.94, 8.81, -6.239], [2.617, 8.81, -6.244], [4.944, 1.26, -6.231], [2.613, 1.259, -6.233], [1.259, 6.294, -5.44], [1.26, 1.261, -5.427], [1.261, 3.78, -5.419], [1.261, 8.812, -5.418], [3.775, 6.295, -5.276], [3.777, 3.779, -5.252], [3.778, 8.812, -5.254], [3.778, 1.26, -5.245], [1.259, 5.042, -4.502], [1.26, 0.003, -4.5], [1.259, 2.52, -4.5], [1.259, 7.547, -4.504], [3.776, 5.037, -4.412], [3.776, 7.554, -4.413], [3.776, 2.52, -4.402], [3.776, 10.071, -4.402], [2.518, 7.553, -3.561], [2.518, 0.0, -3.561], [2.518, 2.518, -3.561], [2.518, 5.036, -3.561], [0.0, 7.553, -3.561], [0.0, 0.0, -3.561], [0.0, 2.518, -3.561], [5.036, 5.036, -3.561], [2.518, 8.812, -2.67], [2.518, 1.259, -2.67], [2.518, 3.777, -2.67], [2.518, 6.294, -2.67], [0.0, 8.812, -2.67], [0.0, 1.259, -2.67], [5.036, 3.777, -2.67], [5.036, 6.294, -2.67], [3.777, 6.294, -1.78], [3.777, 8.812, -1.78], [3.777, 1.259, -1.78], [3.777, 3.777, -1.78], [1.259, 6.294, -1.78], [1.259, 8.812, -1.78], [1.259, 1.259, -1.78], [1.259, 3.777, -1.78], [3.777, 7.553, -0.89], [3.777, 10.071, -0.89], [3.777, 2.518, -0.89], [3.777, 5.036, -0.89], [1.259, 7.553, -0.89], [1.259, 10.071, -0.89], [1.259, 2.518, -0.89], [1.259, 5.036, -0.89], [0.0, 5.036, 0.0], [0.0, 7.553, 0.0], [0.0, 0.0, 0.0], [0.0, 2.518, 0.0], [2.518, 5.036, 0.0], [2.518, 7.553, 0.0], [2.518, 0.0, 0.0], [2.518, 2.518, 0.0], [0.0, 6.294, 0.89], [0.0, 8.812, 0.89], [0.0, 1.259, 0.89], [5.036, 3.777, 0.89], [2.518, 6.294, 0.89], [2.518, 8.812, 0.89], [2.518, 1.259, 0.89], [2.518, 3.777, 0.89], [1.259, 3.777, 1.78], [1.259, 6.294, 1.78], [1.259, 8.812, 1.78], [1.259, 1.259, 1.78], [3.777, 3.777, 1.78], [3.777, 6.294, 1.78], [3.777, 8.812, 1.78], [3.777, 1.259, 1.78], [1.259, 5.036, 2.67], [1.259, 7.553, 2.67], [1.259, 0.0, 2.67], [1.259, 2.518, 2.67], [3.777, 5.036, 2.67], [3.777, 7.553, 2.67], [3.777, 0.0, 2.67], [3.777, 2.518, 2.67], [2.518, 2.518, 3.561], [2.518, 5.036, 3.561], [2.518, 7.553, 3.561], [2.518, 0.0, 3.561], [5.036, 2.518, 3.561], [5.036, 5.036, 3.561], [5.036, 7.553, 3.561], [0.0, 0.0, 3.561], [2.518, 6.283, 4.449], [0.004, 8.827, 4.454], [-0.002, 6.282, 4.451], [2.518, 8.828, 4.452], [2.517, 3.789, 4.448], [0.002, 1.244, 4.453], [2.518, 1.243, 4.452], [-0.001, 3.789, 4.45], [3.778, 8.825, 5.34], [3.774, 6.278, 5.34], [1.26, 6.284, 5.337], [1.262, 8.829, 5.345], [3.774, 3.785, 5.337], [3.777, 1.241, 5.343], [1.26, 3.78, 5.337], [1.26, 1.24, 5.343], [3.776, 7.554, 6.181], [1.259, 7.556, 6.181], [3.776, 2.512, 6.181], [3.772, 5.031, 6.28], [3.783, 10.069, 6.295], [1.261, 2.509, 6.183], [1.261, 5.032, 6.269], [1.255, 10.072, 6.302], [0.001, 7.558, 7.026], [2.516, 7.55, 7.036], [2.518, 2.518, 7.04], [5.036, 2.51, 7.025], [5.038, 5.035, 7.176], [2.522, 10.068, 7.208], [2.511, 5.037, 7.209], [5.034, 10.069, 7.242], [5.035, 6.382, 7.992], [2.518, 8.709, 8.03], [2.516, 6.374, 8.028], [0.004, 8.709, 8.052], [5.034, 3.687, 7.991], [2.518, 1.357, 8.029], [2.516, 3.699, 8.027], [0.003, 1.36, 8.052], [3.807, 6.693, 8.838], [1.22, 6.686, 8.848], [3.773, 8.373, 8.884], [1.271, 8.393, 8.885], [3.805, 3.377, 8.836], [1.221, 3.384, 8.845], [3.772, 1.697, 8.883], [1.27, 1.678, 8.884], [2.601, 10.068, 10.159], [-0.037, 5.032, 10.173], [2.516, 3.256, 10.566], [2.517, 6.796, 10.575], [5.063, 1.644, 10.904], [0.03, 8.409, 10.89], [4.039, 10.051, 11.887], [3.143, 5.018, 12.924], [2.969, 8.477, 13.124], [2.957, 1.562, 13.104], [0.376, 10.077, 13.739], [0.551, 3.355, 13.72], [0.571, 6.662, 13.691], [2.971, 10.08, 15.908], [3.02, 3.354, 15.75], [3.044, 6.641, 15.763], [0.469, 1.713, 16.646], [0.501, 4.998, 16.63], [0.5, 8.338, 16.521], [2.972, 1.727, 18.665], [2.991, 4.949, 18.633], [3.044, 8.333, 18.606]]}}], "notes_on_the_results": {"notes": ["in its cell the two crystals have mixed, so the interface isn't abrupt: the barrier there is that of the mixed layer found, and not of the contact's own crystal and face, and the interface energy includes the heat of that reaction, as far as this thin cell and short search let it go"]}, "run_times": ["structure search with the learned potential PET-MAD (184 atoms): 772 s on 16 vCPUs (Intel Xeon).", "r²SCAN relaxation in our DFT code (184 atoms): 620 s on 16 vCPUs (AMD EPYC).", "r²SCAN single point in our DFT code (184 atoms): 800 s on 16 vCPUs (Intel Xeon)."]}